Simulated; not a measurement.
{"formula": "BiNbO4", "space_group": "Pnna", "property": "dielectric response", "method": {"name": "r²SCAN perturbation theory, at 0 K", "program": "dft"}, "notes": ["The indices and the reflectance, at normal incidence, hold well below the gap and above the vibrations, and the polarisability is by Clausius and Mossotti's relation. A single permittivity is a mean over directions, and the single index and the reflectance follow from the mean electronic permittivity. The principal indices are listed lowest first, and the birefringence is their spread.", "Tensors have x along a and y in the plane of a and b, and a Born tensor is that of the atom at its site's listed position, with a row for each direction of the field. An element's sites are numbered in the structure's order.", "The listed frequencies are harmonic, at Γ and transverse, with each degenerate set given once. Stability away from Γ wasn't calculated.", "The remaining notes are on the crystal's structure and ground state.", "With spin–orbit coupling a gap in r²SCAN is usually too narrow, so it needn't be nearer the real one than the gap without."], "caution": "Some of these results are doubtful; see the notes after them.", "values": {"static_permittivity": null, "electronic_permittivity": 5.55, "ionic_permittivity": null, "refractive_index": 2.36, "principal_refractive_indices": [2.32, 2.345, 2.401], "birefringence": 0.081, "reflectance_below_the_gap": 0.163, "electronic_polarisability_Å3_per_formula_unit": 12.1, "static_permittivity_tensor": null, "electronic_permittivity_tensor": [[5.38, 0, 0], [0, 5.76, 0], [0, 0, 5.5]], "born_charges_e": [{"site": "Bi", "mean": 4.47, "tensor": [[4.4, 0.11, 0], [0.62, 5.06, 0], [0, 0, 3.94]]}, {"site": "Nb", "mean": 7.21, "tensor": [[6.65, 0, 0], [0, 7.28, 0.47], [0, -0.45, 7.71]]}, {"site": "O1", "mean": -2.89, "tensor": [[-2.45, -0.43, -0.84], [-0.66, -3.95, 1.48], [-0.35, 1.34, -2.27]]}, {"site": "O2", "mean": -2.95, "tensor": [[-3.08, -0.38, 1.84], [-0.23, -2.22, 0.79], [1.99, 0.91, -3.55]]}], "infrared_active_frequencies_cm-1": [19, 85, 98, 103, 118, 127, 157, 166, 200, 225, 264, 269, 285, 298, 322, 341, 348, 386, 442, 500, 510, 617, 621, 699, 710], "permittivity_that_each_adds": null, "other_optical_frequencies_cm-1": [40, 63, 82, 88, 88, 97, 108, 115, 140, 143, 149, 169, 193, 198, 220, 236, 237, 241, 258, 272, 276, 298, 321, 328, 351, 367, 378, 381, 387, 419, 421, 426, 431, 518, 538, 565, 603, 610, 620, 680, 731, 773, 881, 882], "highest_polar_longitudinal_frequency_cm-1": 789}, "measured": ["The measured static permittivity is 42, with 0.75 wt% of V₂O₅ added, by microwave dielectric measurement, on a polycrystal over 94% dense (Butee et al., Journal of Advanced Dielectrics, 2016).", "A static permittivity can change greatly with temperature where a phonon is soft.", "Measured: highest zone-centre phonon 894 cm⁻¹ (powder, Raman scattering at room temperature)."], "structure": {"cell": {"a": 5.709, "b": 11.725, "c": 5.017}, "sites": [["Bi", "4c", 0.25, 0, 0.2183], ["Nb", "4d", 0.6514, 0.25, 0.25], ["O", "8e", 0.0826, 0.0985, 0.914], ["O", "8e", 0.1426, 0.6943, 0.0041]], "relaxed_in": "r²SCAN", "starting_structure": "a measured one from the Crystallography Open Database"}, "ground_state": {"method": "r²SCAN", "program": "dft", "energy_above_hull_meV_per_atom": 0, "magnetic_order": "none"}, "notes_on_the_results": {"notes": ["The static permittivity is too unsure to count as a result. A polar vibration, at 19 cm⁻¹, is too near zero to tell whether the crystal would distort, since for such a vibration a real frequency under 21 cm⁻¹ can't be told from an imaginary one. As calculated, the static permittivity would be 22.3 along a, 173 along b and 28.3 along c, with a mean of 74.5. The polar vibrations' mean frequency, weighted by what each adds and taken over inverse squares, is only roughly 27 cm⁻¹.", "The lowest optical vibration's kinetic energy is 64% Bi and 35% O, and the highest one's 97% O.", "The structure's symmetry forbids piezoelectricity.", "The remaining notes are on the crystal's structure and ground state.", "Without spin–orbit coupling, a wide gap in r²SCAN of an oxide of Bi is typically within about 10% of the measured edge of absorption."], "on_the_method": {"known_error": "In our tests of r²SCAN on salts of Pb or Bi, without spin–orbit coupling, no electronic permittivity under 10 was compared with a measurement."}}, "run_times": {"this_property": ["r²SCAN DFPT Γ-point phonons, permittivity and Born charges with their ground state (24 atoms, 24 k-points, 6×6×6 k-mesh for the field's response in a reduced basis): 5.0 min on 16 vCPUs (AMD EPYC)."]}}